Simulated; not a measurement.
{"formula": "LiMnO4·3H2O", "space_group": "P6_3mc", "property": "Seebeck coefficient against doping and temperature", "of": {"carriers": "holes"}, "method": {"name": "Boltzmann equation at a constant relaxation time, on HSE06's bands with spin–orbit coupling, as our own script fitted them to its levels and r²SCAN's", "program": "The DFT code and BoltzTraP2 26.3.1", "known_error": "In our only tests with gaps over 1 eV in r²SCAN, on three oxides and TiCoSb, whose gaps reach 2.2 eV, it fell short of all 14 measured coefficients, typically by a third."}, "notes": ["BoltzTraP2 interpolated the bands from 37 k-points that symmetry leaves distinct, and misses further points near the edges by about 4 meV.", "Each mass is that of one parabolic band with as many holes and the same conductivity or Seebeck coefficient.", "The values without an axis are for grains of all orientations side by side.", "While one sign of carrier conducts, the coefficient depends on how the relaxation time changes with energy, and not on its length. The second set of values has scattering in proportion to the density of states, which in doped crystals missed measurements by more, nearly always falling short, and sometimes had the wrong sign.", "Doping only moves the Fermi level in the static crystal's bands, which is crude at 10²¹ per cm³. Phonon drag and polarons are left out, and whether the crystal can be so doped or so heated isn't calculated.", "The remaining notes are on the crystal's structure and ground state.", "The gap in r²SCAN+rVV10 is typically 20 to 30% too narrow, by our tests."], "caution": "Some of these results are doubtful; see the notes after them.", "structure": {"cell": {"a": 7.6, "c": 5.236}, "sites": [["Li", "2a", 0, 0, 0], ["Mn", "2b", "1/3", "2/3", 0.2407], ["O", "2b", "1/3", "2/3", 0.9378], ["O", "6c", 0.1233, 0.8767, 0.7491], ["O", "6c", 0.4481, 0.5519, 0.3411], ["H", "12d", 0.0663, 0.3357, 0.763]], "relaxed_in": "r²SCAN+rVV10", "starting_structure": "a calculated one from the Materials Project"}, "values": {"net_doping_per_cm3": [1e+18, 1e+19, 1e+20, 1e+21], "seebeck_coefficient_microvolt_per_K": {"300 K": [814, 616, 417, 218], "600 K": [848, 650, 451, 250], "900 K": [870, 671, 473, 273]}, "seebeck_coefficient_with_scattering_by_density_of_states_microvolt_per_K": {"300 K": [844, 645, 447, 247], "600 K": [850, 652, 453, 249], "900 K": [860, 661, 462, 260]}, "seebeck_coefficient_by_axis_microvolt_per_K": {"a": {"300 K": [801, 602, 404, 205], "600 K": [843, 644, 446, 246], "900 K": [867, 669, 470, 270]}, "c": {"300 K": [825, 627, 429, 229], "600 K": [852, 654, 455, 253], "900 K": [872, 673, 475, 274]}}, "conductivity_over_relaxation_time_1e18_per_ohm_m_s": {"300 K": [0.0031, 0.031, 0.31, 3.0], "600 K": [0.0028, 0.028, 0.28, 2.8], "900 K": [0.0024, 0.024, 0.24, 2.4]}, "conductivity_over_relaxation_time_by_axis_1e18_per_ohm_m_s": {"a": {"300 K": [0.0021, 0.021, 0.21, 2.0], "600 K": [0.0018, 0.018, 0.18, 1.7], "900 K": [0.0015, 0.015, 0.15, 1.5]}, "c": {"300 K": [0.005, 0.05, 0.5, 5.0], "600 K": [0.0049, 0.049, 0.49, 4.9], "900 K": [0.0043, 0.043, 0.43, 4.2]}}, "fermi_level_below_the_valence_band_top_eV": {"300 K": [-0.2, -0.14, -0.08, -0.01], "600 K": [-0.42, -0.31, -0.19, -0.06], "900 K": [-0.67, -0.49, -0.31, -0.12]}, "conductivity_mass_in_electron_masses": {"300 K": [9.2, 9.2, 9.2, 9.4], "600 K": [10, 10, 10, 10], "900 K": [12, 12, 12, 12]}, "seebeck_mass_in_electron_masses": {"300 K": [12, 12, 12, 11], "600 K": [7.8, 7.8, 7.8, 7.3], "900 K": [6.1, 6.1, 6.1, 5.9]}, "highest_power_factor_over_relaxation_time_1e10_W_per_m_K2_s": {"300 K": 14, "600 K": 17, "900 K": 18}, "doping_at_that_power_factor_per_cm3": {"300 K": 1e+21, "600 K": 1e+21, "900 K": 1e+21}, "seebeck_coefficient_at_that_power_factor_microvolt_per_K": {"300 K": 218, "600 K": 250, "900 K": 273}, "gap_of_these_bands_eV": 3.45}, "ground_state": {"method": "r²SCAN+rVV10", "program": "dft", "energy_above_hull_meV_per_atom": 46, "magnetic_order": "none"}, "notes_on_the_results": {"notes": ["The holes are so heavy that they may hop rather than move in bands, which the calculation assumes.", "The bands are r²SCAN's, corrected by a fit to HSE06's own levels at 50 k-points. Near the edges the fit misses a point that is left out of it by about 30 meV, on average.", "The bands have a gap of 3.45 eV, against a gap of 2.39 eV in r²SCAN with spin–orbit coupling.", "Within 0.3 eV of their top, the valence bands have maxima at Γ (one valley, shared by 3 bands of one spin), at a point near k = (0.03, 0.03, 0.11) (one valley, in one spin–orbit branch, 0.01 eV lower), at H (2 valleys, 0.21 eV lower), at A (one valley, 0.22 eV lower) and further off at other points. Here k is in the reciprocal axes of the conventional cell. Near the valence band's top the fit misses one of HSE06's own levels by 111 meV, so a valley there may be only the fit's, and the holes' masses and coefficients may be well off. Valleys with a barrier of under 15 meV between them count as one. Where the coupling parts the spins, a valley that is named for a point may lie beside it.", "The highest power factor is sought among the dopings of 10¹⁷ to 10²¹ per cm³ that give the coefficient the carriers' own sign, and leave the Fermi level within 0.5 eV of the gap. At 300, 600 and 900 K it is still rising at one of those limits."]}, "run_times": {"this_property": ["r²SCAN single point, 2 runs (30 atoms): 12 s (45 k-points) and 18 s (175 k-points) on 4 vCPUs (AMD EPYC).", "r²SCAN single point with band energies (30 atoms, 45 k-points, bands at 37 k-points): 7 s on 16 vCPUs (AMD EPYC).", "r²SCAN single point with band energies (30 atoms, 45 k-points, bands at 12 k-points): 28 s on 4 vCPUs (AMD EPYC).", "r²SCAN+SOC single point with band energies, 5 runs (30 atoms, 45 k-points): from 8 s (bands at 4 k-points) to 25 s (bands at 20 k-points) on 16 vCPUs, summing to 87 s.", "Gaussian-process model of a hybrid's correction to the bands, 4 runs: 1 to 3 s each on 4 vCPUs (AMD EPYC), summing to 7 s.", "HSE06+SOC single point with band energies, 6 runs (30 atoms, 36 k-points, light settings): from 3.4 min (bands at 6 k-points) to 5.6 min (bands at 9 k-points) on 32 vCPUs (Intel Xeon), summing to 27 min.", "BoltzTraP2, band interpolation and Boltzmann transport (30 atoms, 32 bands, 37 irreducible k-points): 7 s on 4 vCPUs (AMD EPYC).", "BoltzTraP2, band interpolation and search for valleys (30 atoms, 32 bands, 37 irreducible k-points): 3 s on 4 vCPUs (AMD EPYC).", "Together these used 15 vCPU-hours."]}}